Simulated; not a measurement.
{"formula": "BaCa2MgSi2O8", "space_group": "P-3m1", "property": "effective masses", "method": {"name": "r²SCAN without spin–orbit coupling or phonons, as the bare bands' conductivity masses, averaged over each edge's carriers at 300 K", "program": "The DFT code and BoltzTraP2 26.3.1", "known_error": "In our tests against HSE06 with spin–orbit coupling, r²SCAN's mean masses were 8% off for the electrons of 12 semiconductors and 13% off for the holes of nine, which were mostly too light."}, "notes": ["A carrier's mass is the harmonic mean over directions.", "The distance to the next band is the least at one k-point, among the states within 0.1 eV of the edge.", "The remaining notes are on the crystal's structure and ground state.", "The gap in r²SCAN is typically 20 to 30% too narrow, by our tests."], "caution": "The crystal's structure or ground state is in some doubt; see the notes after the results.", "values": {"electron_mass_mₑ": 0.46, "electron_masses_by_direction_mₑ": {"in the ab plane": 0.41, "along c": 0.59}, "electron_density_of_states_mass_mₑ": 0.45, "effective_density_of_conduction_states_at_300_K_per_cm3": 7.7e+18, "conduction_bottom_at": "Γ", "distance_to_the_next_conduction_band_eV": 0.39, "hole_mass_mₑ": 2.3, "hole_masses_by_direction_mₑ": {"in the ab plane": 1.7, "along c": 12}, "hole_density_of_states_mass_mₑ": 4.1, "effective_density_of_valence_states_at_300_K_per_cm3": 2e+20, "valence_top_at": "Γ", "distance_to_the_next_valence_band_eV": 0.13}, "structure": {"cell": {"a": 5.433, "c": 6.773}, "sites": [["Ba", "1a", 0, 0, 0], ["Ca", "2d", "1/3", "2/3", 0.3449], ["Mg", "1b", 0, 0, 0.5], ["Si", "2d", "1/3", "2/3", 0.7773], ["O", "2d", "1/3", "2/3", 0.0147], ["O", "6i", 0.1754, 0.8246, 0.6769]], "relaxed_in": "r²SCAN", "starting_structure": "a calculated one from the Alexandria database"}, "ground_state": {"method": "r²SCAN", "program": "dft", "energy_above_hull_meV_per_atom": 18, "magnetic_order": "none"}, "notes_on_the_results": {"notes": ["The remaining notes are on the crystal's structure and ground state.", "The crystal lies 18 meV per atom above another structure of this formula, a measured one (COD 1544333) in space group P-3."]}, "run_times": {"this_property": ["r²SCAN single point with band energies, 2 runs (14 atoms, 72 k-points): 10 s (bands at 31 k-points) and 12 s (bands at 38 k-points) on 4 vCPUs (AMD EPYC).", "r²SCAN single point with band energies, 4 runs (14 atoms, 72 k-points): from 7 s (bands at 214 k-points) to 10 s (bands at 320 k-points) on 16 vCPUs (AMD EPYC), summing to 33 s.", "BoltzTraP2, band interpolation and Boltzmann transport (14 atoms, 9 bands, 452 irreducible k-points): 19 s on 4 vCPUs (AMD EPYC).", "Together these used 12 vCPU-minutes."]}}